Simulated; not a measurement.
{"formula": "K2MgNpTe4", "space_group": "P2/m", "property": "magnetic ordering temperature, exchange couplings and magnons", "method": {"name": "r²SCAN linear response, with a classical Monte Carlo", "program": "The DFT code and UppASD 6.0.2", "known_error": "Our tests had too few crystals with such spins to give its error."}, "notes": ["These values belong to the calculated collinear order, which may well not be the real one, and another order would have others.", "The spins are turned slightly, with all the electrons free to relax, and the energy is mapped on E = −Σ J e·e over pairs of unit vectors, so a positive J favours parallel spins.", "The response is on a k-mesh of 96 points, with 92 empty bands and a smearing of 0.05 eV.", "The Curie–Weiss temperature is much rougher than an ordering temperature, and can have the wrong sign where couplings compete.", "An element's sites are numbered as they come in the structure.", "The remaining notes are on the crystal's structure and ground state.", "A partly filled 5f shell has several states in r²SCAN, and a calculation can end in one that is up to 0.1 eV per atom above the lowest, with another gap and another ranking of the magnetic orders.", "The ground state's moments on neptunium are the spins alone, without the orbital moments that spin–orbit coupling brings. The real moments on neptunium, and their order, may be quite different, or they may vanish.", "With moments on an open 5f shell, the gap in r²SCAN+rVV10 was typically one to two thirds of HSE06's in our tests, both without spin–orbit coupling, which may narrow them.", "r²SCAN+rVV10 can choose the wrong magnetic order, or give one to a crystal that really has none."], "caution": "Some of these results are doubtful; see the notes after them.", "structure": {"cell": {"a": 7.594, "b": 4.458, "c": 8.481, "beta": 107.82}, "sites": [["K", "1a", 0, 0, 0], ["K", "1e", 0.5, 0.5, 0], ["Mg", "1f", 0, 0.5, 0.5], ["Np", "1g", 0.5, 0, 0.5], ["Te", "2m", 0.2311, 0, 0.7006], ["Te", "2n", 0.2611, 0.5, 0.289]], "relaxed_in": "r²SCAN+rVV10", "starting_structure": "a calculated one from the Alexandria database"}, "values": {"curie_temperature_K": null}, "ground_state": {"method": "r²SCAN+rVV10", "program": "dft", "energy_above_hull_meV_per_atom": 24, "magnetic_order": "ferromagnetic", "kind_of_order_is_decided_in_this_method": false}, "notes_on_the_results": {"notes": ["Because of the f moments of Np, none of the figures below is given as a value.", "In this calculation it is a metal, although the ground state has a gap, so what follows are a metal's couplings and may be far from the insulator's. Its spins are Np 3.00 μB, with what they induce around them. The moment on Te1 (0.11 μB) counts as induced, and not as a spin. Spin–orbit coupling is left out, and the functional describes the f moments of Np badly, so what follows may be far from the truth.", "The chief couplings in meV, each with the first atom's number of such neighbours: Np–Np +13.3 (2 at 4.46 Å), −7.3 (2 at 7.59 Å), +1.5 (4 at 8.81 Å), +3.0 (2 at 8.92 Å), −0.22 (4 at 9.58 Å). They are chosen by strength, number and nearness, and the strongest left out is Np–Np +1.1 (2 at 13.37 Å).", "All of one atom's couplings add up to: Np +21.5 meV. The model fades them out between 7 and 14 Å, and each sum is of the faded ones, though the chief couplings are given whole.", "Cooled in UppASD, the model ends in another collinear order, 10 meV per spin below this order. That gain is 48.7% of the cooled state's energy. In that state the Np–Np pairs at 7.59 Å that are parallel in this order have a mean cosine of −1.00, and the Np–Np pairs at 8.81 Å that are parallel in this order have a mean cosine of −1.00.", "In a classical Monte Carlo (UppASD) the cooled state orders at 79 K, against 162 K in mean field. That state isn't the collinear order that was calculated. Couplings from small turns may not hold so far from the calculated order, so they suggest only that turning some spins would lower it. In one direction its order has next to no stiffness, since its layers or chains are hardly coupled or since couplings cancel, and a lone layer or chain of such spins never quite orders. So the Monte Carlo's figure is only an estimate: the temperature at which the order spreads across the finite sample that was simulated, or across one of its layers. Whether and where the real crystal orders would depend on its anisotropy and on quantum fluctuations, which are left out. The Curie–Weiss temperature is +83 K.", "The remaining notes are on the crystal's structure and ground state.", "The magnetic order is undecided, since the states that were compared may fill their orbitals differently."]}, "run_times": {"this_property": ["r²SCAN single point (8 atoms, 54 k-points, spin-polarised, light settings): 90 s on 4 vCPUs (Intel Xeon).", "r²SCAN single point with exchange couplings (8 atoms, 96 k-points, spin-polarised): 5.2 min on 16 vCPUs (Intel Xeon).", "UppASD, classical Heisenberg Monte Carlo temperature scan with the model's ground state (1 spin and 21 couplings per cell, supercells of some thousands of spins): 50 s on 16 vCPUs (AMD EPYC).", "Together these used 1.7 vCPU-hours."]}}